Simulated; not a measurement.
{"series": "adsorption of a growth species, as the face changes (reaction: AlCH₃(g) → AlCH₃*; crystal: AlN; cover: H)", "what_changes": "the face", "about": "These values are gathered from the members' own records, and the series may have further members that aren't given here. A pair of members is compared in the methods that have both. The methods disagree on it if two put it in opposite orders, each by more than any stated margin, and it's otherwise too close to tell if one is within that margin. Signs are counted likewise. A percentage is null where the mean size is within the margin. Agreement between methods doesn't show that they're right.", "quantities": [{"quantity": "the adsorption energy, in eV", "methods_and_checks": ["Plane-wave PAW DFT on slabs in the DFT code, with no zero-point terms. A learned potential proposed the structures, r²SCAN+rVV10 converged them, and any other method is a single point on those. This sort of step hasn't been checked against measurements. Where 17 of our saddles' energies from the gas were set against experiments, mostly for small molecules on silicon and metals, r²SCAN+rVV10 was off by 0.38 eV on average (70% of their mean size), and too low in 16. On the same structures the error was 0.30 eV (55%) in rev-vdW-DF2, 0.28 eV (51%) in RPBE. RPBE has no dispersion term, so can put a state that dispersion binds, as it does a large adsorbed molecule, far too high. The methods' agreement is therefore also counted without it."], "members": [{"member": "(0001), with one top atom in four uncovered", "r²SCAN+rVV10": -3.36, "HSE06-D3(BJ)": -3.43, "rev-vdW-DF2": -2.98, "RPBE": -2.61, "ωB97M-V": -2.99}, {"member": "(0001)-2×2 with N adatoms", "note": "Its own record lists a doubt. It opens a bond of the surface's as it binds.", "r²SCAN+rVV10": -2.56, "HSE06-D3(BJ)": -2.67, "rev-vdW-DF2": -2.23, "RPBE": -1.85, "ωB97M-V": -2.33}], "agreement": {"margin": 0.03, "all methods but RPBE": {"on_each_member's_sign": {"agree": 2, "disagree": 0}, "on_each_pair's_order": {"agree": 1, "disagree": 0}}, "all methods": {"on_each_member's_sign": {"agree": 2, "disagree": 0}, "on_each_pair's_order": {"agree": 1, "disagree": 0}}, "HSE06-D3(BJ) against r²SCAN+rVV10": {"on_each_member's_sign": {"agree": 2, "disagree": 0}, "on_each_pair's_order": {"agree": 1, "disagree": 0}, "mean_difference": -0.09, "mean_absolute_difference_as_percent_of_the_mean_size": 3.0, "mean_absolute_difference_in_changes_between_members_as_percent_of_their_mean_size": 5.0}, "rev-vdW-DF2 against r²SCAN+rVV10": {"on_each_member's_sign": {"agree": 2, "disagree": 0}, "on_each_pair's_order": {"agree": 1, "disagree": 0}, "mean_difference": 0.355, "mean_absolute_difference_as_percent_of_the_mean_size": 12.0, "mean_absolute_difference_in_changes_between_members_as_percent_of_their_mean_size": 6.2}, "ωB97M-V against r²SCAN+rVV10": {"on_each_member's_sign": {"agree": 2, "disagree": 0}, "on_each_pair's_order": {"agree": 1, "disagree": 0}, "mean_difference": 0.3, "mean_absolute_difference_as_percent_of_the_mean_size": 10.1, "mean_absolute_difference_in_changes_between_members_as_percent_of_their_mean_size": 17.5}, "RPBE against r²SCAN+rVV10": {"on_each_member's_sign": {"agree": 2, "disagree": 0}, "on_each_pair's_order": {"agree": 1, "disagree": 0}, "mean_difference": 0.73, "mean_absolute_difference_as_percent_of_the_mean_size": 24.7, "mean_absolute_difference_in_changes_between_members_as_percent_of_their_mean_size": 5.0}}}]}